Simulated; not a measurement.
{"series": "Nb adatoms on faces of Rh", "what_changes": "the face", "about": "These values are gathered from the members' own records, and the series may have further members that aren't given here. A pair of members is compared in the methods that have both. The methods disagree on it if two put it in opposite orders, each by more than any stated margin, and it's otherwise too close to tell if one is within that margin. Signs are counted likewise. A percentage is null where the mean size is within the margin. Agreement between methods doesn't show that they're right.", "quantities": [{"quantity": "barrier for hopping, in the easiest direction, in eV", "methods_and_checks": ["Plane-wave PAW in the DFT code. Sites and paths were searched on a learned potential that was corrected to each member's first method, and were converged in every semilocal one, while any hybrid's values are single points. A barrier for hopping is the highest saddle on the lowest route that was found from the adatom's lowest site to a copy of it, less that site's energy. On flat faces, mostly of metals, r²SCAN+rVV10's barriers have a median error of 26% against 87 measurements, which misses our mark of 20%."], "members": [{"member": "Rh(100)", "note": "Its own record lists a doubt, and the adatom is only metastable on the surface.", "r²SCAN+rVV10": 1.079, "PBEsol": 1.095, "RPBE": 1.02}, {"member": "Rh(110)", "note": "Its own record lists a doubt, and the adatom is only metastable on the surface. A rearranged structure has an adsorption energy of -8.88 eV in PBEsol.", "PBEsol": 0.303, "r²SCAN+rVV10": 0.256, "RPBE": 0.259}, {"member": "Rh(111)", "note": "Its own record lists a doubt.", "PBEsol": 0.392, "r²SCAN+rVV10": 0.388, "RPBE": 0.362}], "agreement": {"margin": 0.02, "all methods": {"on_each_member's_sign": {"agree": 3, "disagree": 0}, "on_each_pair's_order": {"agree": 3, "disagree": 0}}, "PBEsol against r²SCAN+rVV10": {"on_each_member's_sign": {"agree": 3, "disagree": 0}, "on_each_pair's_order": {"agree": 3, "disagree": 0}, "mean_difference": 0.0223, "mean_absolute_difference_as_percent_of_the_mean_size": 3.9, "mean_absolute_difference_in_changes_between_members_as_percent_of_their_mean_size": 5.2}, "RPBE against r²SCAN+rVV10": {"on_each_member's_sign": {"agree": 3, "disagree": 0}, "on_each_pair's_order": {"agree": 3, "disagree": 0}, "mean_difference": -0.0273, "mean_absolute_difference_as_percent_of_the_mean_size": 5.1, "mean_absolute_difference_in_changes_between_members_as_percent_of_their_mean_size": 7.5}}}, {"quantity": "barrier for exchange with a surface atom, in eV", "methods_and_checks": ["Plane-wave PAW in the DFT code. Sites and paths were searched on a learned potential that was corrected to each member's first method, and were converged in every semilocal one, while any hybrid's values are single points. In an exchange the adatom takes a surface atom's place, and that atom becomes the adatom. On flat faces, mostly of metals, r²SCAN+rVV10's barriers have a median error of 26% against 87 measurements, which misses our mark of 20%."], "members": [{"member": "Rh(100)", "note": "Its own record lists a doubt, and the adatom is only metastable on the surface.", "r²SCAN+rVV10": 1.164, "PBEsol": 1.259, "RPBE": 1.026}, {"member": "Rh(110)", "note": "Its own record lists a doubt, and the adatom is only metastable on the surface. A rearranged structure has an adsorption energy of -8.88 eV in PBEsol.", "PBEsol": 0.375, "r²SCAN+rVV10": 0.271, "RPBE": 0.277}], "agreement": {"margin": 0.02, "all methods": {"on_each_member's_sign": {"agree": 2, "disagree": 0}, "on_each_pair's_order": {"agree": 1, "disagree": 0}}, "PBEsol against r²SCAN+rVV10": {"on_each_member's_sign": {"agree": 2, "disagree": 0}, "on_each_pair's_order": {"agree": 1, "disagree": 0}, "mean_difference": 0.0995, "mean_absolute_difference_as_percent_of_the_mean_size": 13.9, "mean_absolute_difference_in_changes_between_members_as_percent_of_their_mean_size": 1.0}, "RPBE against r²SCAN+rVV10": {"on_each_member's_sign": {"agree": 2, "disagree": 0}, "on_each_pair's_order": {"agree": 1, "disagree": 0}, "mean_difference": -0.066, "mean_absolute_difference_as_percent_of_the_mean_size": 10.0, "mean_absolute_difference_in_changes_between_members_as_percent_of_their_mean_size": 16.1}}}, {"quantity": "adsorption energy, in eV", "methods_and_checks": ["Plane-wave PAW in the DFT code. Sites and paths were searched on a learned potential that was corrected to each member's first method, and were converged in every semilocal one, while any hybrid's values are single points. An adsorption energy is from the clean slab and the free atom, and is negative where the atom binds. Against 26 measured adsorption energies of metal atoms, nearly all on metals, r²SCAN+rVV10's median error is 26% (0.53 eV; always guessing the measured median gives 15%), and it binds too strongly in 21. That misses our mark of 10%."], "members": [{"member": "Rh(100)", "note": "Its own record lists a doubt, and the adatom is only metastable on the surface.", "r²SCAN+rVV10": -7.562, "PBEsol": -8.316, "RPBE": -6.971}, {"member": "Rh(110)", "note": "Its own record lists a doubt, and the adatom is only metastable on the surface. A rearranged structure has an adsorption energy of -8.88 eV in PBEsol.", "PBEsol": -8.324, "r²SCAN+rVV10": -7.359, "RPBE": -6.902}, {"member": "Rh(111)", "note": "Its own record lists a doubt.", "PBEsol": -7.668, "r²SCAN+rVV10": -6.825, "RPBE": -6.373}], "agreement": {"margin": 0.02, "all methods": {"on_each_member's_sign": {"agree": 3, "disagree": 0}, "on_each_pair's_order": {"agree": 2, "disagree": 0, "too_close_to_tell": 1}}, "PBEsol against r²SCAN+rVV10": {"on_each_member's_sign": {"agree": 3, "disagree": 0}, "on_each_pair's_order": {"agree": 2, "disagree": 0, "too_close_to_tell": 1}, "mean_difference": -0.854, "mean_absolute_difference_as_percent_of_the_mean_size": 11.8, "mean_absolute_difference_in_changes_between_members_as_percent_of_their_mean_size": 28.6}, "RPBE against r²SCAN+rVV10": {"on_each_member's_sign": {"agree": 3, "disagree": 0}, "on_each_pair's_order": {"agree": 3, "disagree": 0}, "mean_difference": 0.5, "mean_absolute_difference_as_percent_of_the_mean_size": 6.9, "mean_absolute_difference_in_changes_between_members_as_percent_of_their_mean_size": 18.9}}}]}